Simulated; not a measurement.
{"formula": "SmSbO4", "space_group": "P2_1/c", "property": "Mössbauer parameters", "of": {"nucleus": "121Sb"}, "method": {"name": "r²SCAN", "program": "our DFT code", "known_error": "In our tests its isomer shifts missed 16 measured ones by 0.5 mm/s on average, and its quadrupole couplings missed 83 measured ones of various elements, three of them Sb's, by 10% in the median."}, "notes": ["The parameters are for atoms at rest. Velocities are for the γ ray of 37.13 keV. The coupling is eQVzz, for the ground level's tabulated quadrupole moment Q of −543 mb (Stone, IAEA, INDC(NDS)-0833, 2021).", "The isomer shift is against InSb, from the density at the nucleus by a straight line that is fitted to the measured shifts of 16 sites. In our tests that line put InSb itself at +0.47 mm/s, and not at zero. How well it ranks similar crystals hasn't been tested. Any hyperfine field from the 4f moments of Sm is left out.", "Spin–orbit coupling is left out, which can move the gradients at and beside Sb. In our tests it moved some heavy elements' by next to nothing, and Bi's in Bi₂Se₃ by over half.", "The remaining notes are on the crystal's structure and ground state.", "Sm is calculated as trivalent, with its 4f electrons held in the core, so their moment and levels are left out. Its PAW file is pslibrary's, regenerated with an added f projector that was set by agreement with VASP.", "Sm's empty 4f level may really lie below the conduction band, and narrow the gap.", "The gap in r²SCAN is usually too narrow, unless a real 4f level lies inside it.", "The ground state's values with spin–orbit coupling are our DFT code's without it, plus the changes that VASP finds in r²SCAN, since our DFT code can't add it with our PAW files that hold 4f electrons in the core."], "caution": "The crystal's structure or ground state is in some doubt; see the notes after the results.", "values": {"sites": {"Sb": {"isomer_shift_mm_per_s": 8.13, "quadrupole_coupling_mm_per_s": -2.9, "Vzz_1e21_V_per_m2": 6.6, "asymmetry": 0.31, "Vzz_axis": "at 88° to its shortest bond (to O)"}}}, "structure": {"cell": {"a": 7.641, "b": 5.447, "c": 7.596, "beta": 99.67}, "sites": [["Sm", "4e", 0.1478, 0.2251, 0.396], ["Sb", "4e", 0.3368, 0.731, 0.1966], ["O", "4e", 0.1183, 0.5224, 0.1735], ["O", "4e", 0.1742, 0.4996, 0.626], ["O", "4e", 0.3317, 0.6332, 0.9427], ["O", "4e", 0.4373, 0.0909, 0.8013]], "relaxed_in": "r²SCAN", "starting_structure": "a calculated one from the Materials Project"}, "ground_state": {"method": "r²SCAN", "program": "our DFT code", "energy_above_hull_meV_per_atom": 0, "magnetic_order_without_4f_moments": "none"}, "notes_on_the_results": {"notes": ["By Löwdin's projections, Sb's valence shell holds 0.98 s and 1.75 p electrons, of which the p orbital along the axis of Vzz holds 0.58 electrons, and the two across it 0.59 each on average. These counts move charge from anions to cations, so they compare only between sites with like neighbours, and to about 0.03 electron. In our tests an imbalance of under 0.2 electron followed the gradient poorly. In a few test crystals an s electron was worth about −19 mm/s of shift, and a p electron +1.", "The remaining notes are on the crystal's structure and ground state.", "Learned potentials relaxed some other structures of this formula and put them higher, and DFT didn't calculate them, so one may still be lower."]}, "run_times": {"this_property": ["Our DFT code, r²SCAN single point with electric field gradients (24 atoms, 120 k-points): 10 s on 16 vCPUs (AMD EPYC).", "Our DFT code, r²SCAN single point (24 atoms, 120 k-points): 16 s on 16 vCPUs (AMD EPYC).", "Together these used 6.9 vCPU-minutes."]}}